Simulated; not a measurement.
{"formula": "Cs3Ba2USe6", "space_group": "C2/m", "property": "relaxed structure and formation energy", "method": {"name": "r²SCAN+rVV10", "program": "dft", "known_error": "On compounds of Pa to Cm in our tests, with or without rVV10, it missed over 50 measured formation enthalpies by 0.07 to 0.08 eV per atom and 147 volumes by 2.2% on average. Its competing phases and elements may have used any of our builds. Put on one zero, their energies agreed within 0.13 meV per atom in nine of ten, but about one magnetic run in fifty ended in another state."}, "notes": ["A learned potential took the relaxation's first steps, and DFT finished it. No distortion of lower symmetry was looked for, except any that an order of spins or orbitals brings, so the crystal may be unstable against one.", "The values with spin–orbit coupling rest on a further run, with no atom moved and the spins started along c. All the others leave it out. With Pa to Cm we haven't tested the coupling's effect on the formation energy against measurement, and it can differ much between functionals and between programs.", "The hull is built from a list of measured and predicted phases of these elements, in the same method. Most of those were relaxed by a learned potential and then loosely by DFT, which in a few left the potential's cell as it was.", "In our tests the cohesive energies of Th to Cm missed by up to 1 eV per atom.", "A label such as Cs1 counts that element's sites, in the structure's order.", "The formation energy is relative to bcc Cs, bcc Ba, α-U and trigonal Se.", "Our list of phases has no other structure of this formula, so none was compared.", "A partly filled 5f shell has several states in r²SCAN, and a calculation can end in one that is up to 0.1 eV per atom above the lowest, with another gap and another ranking of the magnetic orders.", "The moments on uranium are the spins alone, without the orbital moment, which opposes the spin and is usually as large or larger. The real moments on uranium, and their order, may be quite different, or they may vanish.", "Uranium has no stable isotope, so this crystal is radioactive.", "Its gap is called direct or indirect in the zone of the magnetic cell, which is twice as large as the crystal's primitive cell and folds its bands. r²SCAN puts the filled 5f levels of uranium too high and the empty ones too low, so the real gap may be much wider than r²SCAN's.", "With spin–orbit coupling a gap in r²SCAN+rVV10 is usually too narrow, so it needn't be nearer the real one than the gap without.", "r²SCAN+rVV10 can choose the wrong magnetic order, or give one to a crystal that really has none."], "caution": "Some of these results are doubtful; see the notes after them.", "values": {"formation_energy_eV_per_atom": -1.825, "energy_above_hull_meV_per_atom": 0, "cohesive_energy_eV_per_atom": 4.24, "band_gap_eV": 1.42, "gap_is_direct": true, "least_direct_gap_eV": 1.42, "density_g_per_cm3": 5.14, "volume_Å3_per_atom": 37.27, "magnetic_order": "antiferromagnetic", "kind_of_order_is_decided_in_this_method": true, "net_moment_μB_per_formula_unit": 0.0, "formation_energy_with_spin_orbit_eV_per_atom": -1.834, "band_gap_with_spin_orbit_eV": 1.2, "dimensions_of_bonding": 3, "is_polar": false, "nearest_neighbours_Å": {"U–Se": 2.79, "Ba–Se": 3.25, "Cs–Se": 3.54}, "neighbours": {"Cs1": "6 Se (4 at 3.54 and 2 at 3.90 Å) [CsSe₆ octahedron, uneven bonds, angles 68 to 112°]", "Cs2": "6 Se (2 at 3.55, 2 at 3.59 and 2 at 3.82 Å) [CsSe₆ octahedron, angles 67 to 106°]", "Ba": "6 Se (2 at 3.25, 2 at 3.26 and 2 at 3.27 Å) [BaSe₆ octahedron, angles 74 to 99°]", "U": "6 Se (4 at 2.79 and 2 at 2.80 Å) [USe₆ octahedron]", "Se1": "1 U at 2.80 Å, 2 Ba at 3.27 Å and 3 Cs (2 at 3.59 and 1 at 3.90 Å)", "Se2": "1 U at 2.79 Å, 2 Ba at 3.25 and 3.26 Å and 3 Cs (1 at 3.54, 1 at 3.55 and 1 at 3.82 Å)"}, "lowest_mixture_of_other_formulas": [{"formula": "Cs3USe4", "space_group": "P2/c", "share_of_atoms": 0.667, "formation_energy_eV_per_atom": -1.49, "structure_is_by_analogy": true}, {"formula": "BaSe", "space_group": "Fm-3m", "share_of_atoms": 0.333, "formation_energy_eV_per_atom": -2.395, "structure_is_from": "the Materials Project"}], "energy_above_that_mixture_meV_per_atom": -33}, "structure": {"cell": {"a": 7.953, "b": 13.705, "c": 8.619, "beta": 107.78}, "sites": [["Cs", "2a", 0, 0, 0], ["Cs", "4g", 0, 0.3231, 0], ["Ba", "4h", 0, 0.1655, 0.5], ["U", "2d", 0, 0.5, 0.5], ["Se", "4i", 0.2798, 0, 0.6985], ["Se", "8j", 0.2088, 0.3554, 0.6934]], "relaxed_in": "r²SCAN+rVV10", "before_relaxation": {"source": "a calculated one from the Alexandria database", "space_group": "C2/m", "cell": {"a": 8.061, "b": 13.922, "c": 8.738, "beta": 107.95}, "sites": [["Cs", "2a", 0, 0, 0], ["Cs", "4g", 0, 0.3276, 0], ["Ba", "4h", 0, 0.1661, 0.5], ["U", "2d", 0, 0.5, 0.5], ["Se", "4i", 0.2797, 0, 0.6943], ["Se", "8j", 0.2077, 0.3564, 0.6923]]}}, "notes_on_the_results": {"notes": ["Through its 6 Se, Ba shares edges with 3 Ba and 3 U. Through its 6 Se, U shares edges with 6 Ba. That count leaves out Cs.", "The relaxed crystal is itself among the listed phases, one from Alexandria.", "The spins lie 7.9 Å or more apart and hardly couple, so they would be paramagnetic at all but the lowest temperatures.", "Its band edges weren't searched for again with spin–orbit coupling, so its gap with that may be too wide."]}, "run_times": {"relaxation_and_ground_state": ["The learned potential PET-OMat, first guess at the structure, which DFT may not use (12 atoms): 7 s on 4 vCPUs (AMD EPYC).", "r²SCAN+rVV10 single point, 6 runs (12 atoms): from 14 s (3×3×3 k-mesh, light settings) to 31 s (3×3×3 k-mesh, spin-polarised) on 4 vCPUs (Intel Xeon), summing to 2.3 min.", "r²SCAN+rVV10 single point, 7 runs (spin-polarised, light settings): from 6 s (12 atoms, 36 k-points) to 17 s (24 atoms, 18 k-points) on 16 vCPUs, summing to 80 s.", "r²SCAN+rVV10 relaxation, 4 runs (spin-polarised): from 63 s (12 atoms, 3×3×3 k-mesh, 7 steps) to 3.5 min (24 atoms, 48 k-points, 2 steps) on 16 vCPUs, summing to 7.9 min.", "r²SCAN+rVV10 single point with band energies, 3 runs (24 atoms, spin-polarised): from 49 s (12 k-points, bands at 14 k-points) to 2.3 min (48 k-points, bands at 69 k-points) on 16 vCPUs (Intel Xeon), summing to 4.7 min.", "r²SCAN+rVV10+SOC single point with band energies (24 atoms, 12 k-points, bands at 14 k-points): 2.3 min on 16 vCPUs (Intel Xeon).", "Together these used 4.5 vCPU-hours."]}}